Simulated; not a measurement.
{"material": "amorphous Si₄₄La₂₄Ti₁₇Te₁₅ oxide", "family": "optical oxide films and glasses", "design": {"base": "Si", "second": "La", "second_percent": 24, "third": "Ti", "third_percent": 17, "fourth": "Te", "fourth_percent": 15}, "nominal_atomic_percent": {"La": 8.33, "O": 65.28, "Si": 15.28, "Te": 5.21, "Ti": 5.9}, "method": "One cell of this glass, which learned potentials quenched from the melt and DFT then relaxed. One cell's values scatter about the glass's. Springs kept the hot anions from pairing. So fast a quench leaves more disorder than a real glass has, and the composition may really crystallise or unmix. VASP then calculated the cells in r²SCAN+rVV10 at one k-point, without spin. A cell counts as relaxed if no force is over 0.15 eV/Å. A learned potential proposes how the ions follow a strain or a field, and directions in which it slides are pinned. That can leave one cell's modulus a fifth too high. The moduli are Voigt's averages, an upper bound. Neighbours are counted within 1.32 times the cation's usual distance to its three nearest anions, and their means are over the cations. The mean bond length averages each kind of bond's median. The formation energy is from the elements' crystals and molecules, whose runs had their own cutoff and k-meshes, with no correction. The electrons' responses are plain r²SCAN's. The spectrum is of independent electrons on a finer mesh, with the empty bands raised by HSE06's shift. Tauc's line is fitted where α is 30,000 to 200,000 per cm, and no gap is given where it ends well below the cells' lowest transitions. The index is at 633 nm, from ε∞ in a finite field, with that spectrum's dispersion.", "check_against_measurements": {"summary": "Against measurements on dense films and bulk glasses of oxides and oxynitrides, this method's mean error, and its root-mean-square error in a change, were: density 1% low and 5% (45 cases); Young's modulus 18% low and 21% (29 cases); index 1% high and 3% (34 cases); dielectric constant κ 3% low and 37% (76 cases); Tauc gap 13% low and 23% (31 cases, and 1 with no value). Over amorphous materials of all sorts, they were 1% high and 2% for 50 bond lengths, and 1% high and 13% for 53 coordination numbers. No formation energy or thermal conductivity was compared.", "properties": {"density": {"bar": "met", "least_change_taken_as_resolved": "12%"}, "Young's modulus": {"bar": "missed, with an error in a change of 21% (23% among films), against a bar of 11% and 64% for predicting no change", "least_change_taken_as_resolved": "26%"}, "refractive index": {"bar": "missed, with an error in a change of 4.1% among films, against a bar of 3.5% and 19% for predicting no change", "least_change_taken_as_resolved": "7%"}, "dielectric constant κ": {"bar": "missed, with an error in a change of 37% (45% among films), against a bar of 15% and 90% for predicting no change", "least_change_taken_as_resolved": "57%"}, "Tauc gap": {"bar": "missed, with an error in a change of 23%, against a bar of 9% and 39% for predicting no change", "least_change_taken_as_resolved": "26%"}, "mean bond length": {"bar": "missed, with an error in a change of 2.7% among films, against a bar of 2% and 22% for predicting no change", "least_change_taken_as_resolved": "4%"}, "mean coordination number": {"bar": "missed, with an error in a change of 13% (15% among films), against a bar of 10% and 69% for predicting no change", "least_change_taken_as_resolved": "17%"}}}, "atoms_in_the_cell": {"La": 8, "O": 64, "Si": 15, "Te": 5, "Ti": 6}, "density_g_per_cm3": 4.284, "youngs_modulus_gpa": 70.405, "mean_coordination": 5.088, "mean_bond_length_angstrom": 2.063, "formation_energy_ev_per_atom": -2.962, "static_dielectric_constant": 13.48, "refractive_index": 1.888, "tauc_gap_ev": 4.319, "bulk_modulus_gpa": 56.483, "shear_modulus_gpa": 27.241, "electronic_dielectric_constant": 3.455, "hse06_gap_between_levels_at_gamma_ev": 4.089, "failures": [], "structure_from_the_learned_potential": {"cubic_cell_side_angstrom": 11.033, "positions_angstrom": {"La": [[2.286, 5.27, 9.698], [10.169, 8.821, 8.176], [0.616, 2.708, 2.033], [4.677, 1.051, 8.491], [9.524, 2.375, 4.962], [9.485, 3.036, 9.344], [5.247, 8.248, 9.31], [5.973, 3.964, 10.642]], "O": [[2.704, 7.7, 9.94], [9.39, 6.36, 7.767], [6.263, 9.835, 1.991], [0.284, 4.17, 8.087], [8.766, 6.126, 4.16], [8.057, 9.958, 4.244], [1.124, 3.194, 5.626], [5.449, 1.654, 10.739], [7.553, 7.692, 8.937], [7.713, 1.74, 8.612], [3.581, 0.518, 1.765], [8.433, 10.577, 7.133], [4.863, 3.452, 8.623], [4.597, 0.405, 4.175], [9.667, 5.99, 1.723], [5.284, 2.991, 3.42], [6.537, 10.466, 8.978], [6.495, 4.885, 4.639], [2.885, 5.015, 4.143], [6.901, 1.34, 1.941], [4.503, 6.056, 8.609], [10.522, 1.756, 7.324], [10.503, 4.154, 3.518], [2.493, 1.023, 6.805], [2.041, 2.47, 8.933], [5.789, 0.647, 6.479], [6.446, 7.803, 3.743], [0.325, 9.237, 10.448], [4.415, 2.86, 5.89], [0.216, 6.639, 3.646], [0.01, 0.885, 4.189], [2.639, 2.172, 3.622], [0.955, 9.958, 7.594], [8.092, 2.962, 0.257], [7.747, 3.659, 2.785], [3.868, 7.008, 2.44], [2.93, 4.615, 6.896], [10.991, 9.247, 3.677], [8.665, 4.341, 6.11], [2.428, 9.255, 0.943], [4.735, 10.157, 10.938], [9.067, 10.142, 1.182], [10.99, 4.568, 10.952], [7.173, 6.739, 6.13], [3.776, 9.885, 8.025], [9.515, 1.888, 2.263], [5.825, 5.222, 2.015], [0.932, 6.769, 8.185], [6.134, 9.116, 6.061], [2.557, 0.389, 10.388], [0.518, 0.062, 1.744], [4.621, 7.035, 5.391], [9.243, 10.774, 9.567], [3.938, 5.246, 0.337], [0.112, 1.5, 10.619], [10.675, 7.878, 5.955], [5.645, 7.243, 0.351], [2.172, 10.591, 3.727], [7.377, 1.395, 4.824], [9.561, 6.769, 10.279], [7.789, 4.933, 9.382], [0.857, 6.941, 0.508], [2.226, 2.871, 0.407], [2.037, 7.901, 4.761]], "Si": [[4.758, 6.295, 1.266], [10.512, 6.042, 0.346], [10.028, 5.656, 3.266], [1.721, 1.805, 10.37], [3.289, 10.56, 0.541], [3.261, 0.685, 3.332], [6.117, 7.696, 5.327], [8.117, 2.423, 1.772], [7.854, 5.477, 5.345], [0.578, 10.704, 3.332], [8.421, 6.384, 9.139], [0.412, 7.962, 4.552], [6.277, 4.216, 3.195], [1.606, 8.291, 10.93], [7.951, 0.153, 8.625]], "Te": [[0.004, 5.728, 6.947], [2.528, 10.139, 6.64], [4.792, 4.773, 7.242], [7.727, 8.887, 2.728], [6.485, 0.151, 0.441]], "Ti": [[3.316, 6.767, 4.133], [7.163, 10.641, 5.798], [5.574, 1.776, 4.857], [10.381, 10.68, 0.226], [1.089, 2.371, 7.282], [2.834, 3.458, 5.049]]}}, "structure_relaxed_by_dft": {"cubic_cell_side_angstrom": 11.051, "positions_angstrom": {"La": [[2.275, 5.303, 9.676], [10.241, 8.844, 8.167], [0.646, 2.684, 2.131], [4.732, 1.096, 8.513], [9.575, 2.349, 5.005], [9.524, 3.028, 9.359], [5.238, 8.285, 9.342], [6.031, 3.957, 10.749]], "O": [[2.695, 7.721, 9.948], [9.384, 6.35, 7.791], [6.263, 9.85, 1.992], [0.267, 4.184, 8.047], [8.751, 6.134, 4.106], [8.021, 9.967, 4.224], [1.152, 3.199, 5.635], [5.504, 1.65, 10.777], [7.497, 7.665, 8.952], [7.753, 1.747, 8.546], [3.603, 0.537, 1.775], [8.439, 10.549, 7.134], [4.895, 3.532, 8.716], [4.643, 0.366, 4.191], [9.682, 5.974, 1.686], [5.264, 2.97, 3.427], [6.55, 10.512, 8.993], [6.52, 4.834, 4.644], [2.877, 5.002, 4.156], [6.906, 1.295, 1.969], [4.462, 6.14, 8.543], [10.584, 1.742, 7.346], [10.511, 4.172, 3.533], [2.524, 1.055, 6.866], [2.021, 2.54, 8.999], [5.792, 0.605, 6.484], [6.422, 7.829, 3.712], [0.34, 9.282, 10.443], [4.483, 2.843, 5.931], [0.192, 6.677, 3.621], [0.09, 0.906, 4.198], [2.68, 2.137, 3.691], [0.995, 9.948, 7.489], [8.164, 2.803, 0.236], [7.686, 3.693, 2.655], [3.779, 7.024, 2.429], [2.982, 4.566, 6.918], [10.999, 9.285, 3.72], [8.726, 4.367, 6.083], [2.445, 9.295, 0.931], [4.767, 10.209, 10.971], [9.09, 10.146, 1.186], [11.022, 4.637, 10.872], [7.184, 6.74, 6.086], [3.768, 9.955, 8.089], [9.516, 1.891, 2.383], [5.736, 5.246, 2.059], [0.896, 6.781, 8.171], [6.113, 9.098, 6.068], [2.578, 0.429, 10.41], [0.513, 0.047, 1.747], [4.617, 7.002, 5.356], [9.259, 10.802, 9.573], [3.934, 5.262, 0.301], [0.108, 1.512, 10.658], [10.62, 7.862, 5.952], [5.617, 7.274, 0.379], [2.208, 10.567, 3.705], [7.406, 1.402, 4.875], [9.576, 6.85, 10.284], [7.829, 4.938, 9.478], [0.845, 7.0, 0.528], [2.21, 2.859, 0.491], [2.005, 7.9, 4.821]], "Si": [[4.704, 6.321, 1.27], [10.533, 6.089, 0.314], [10.037, 5.67, 3.24], [1.719, 1.833, 10.423], [3.308, 10.607, 0.539], [3.302, 0.659, 3.352], [6.104, 7.689, 5.301], [8.133, 2.372, 1.793], [7.874, 5.478, 5.313], [0.606, 10.714, 3.338], [8.428, 6.402, 9.168], [0.385, 7.974, 4.57], [6.242, 4.209, 3.188], [1.61, 8.331, 10.947], [7.973, 0.154, 8.615]], "Te": [[11.008, 5.747, 6.937], [2.611, 10.199, 6.641], [4.836, 4.794, 7.288], [7.712, 8.892, 2.716], [6.515, 0.139, 0.455]], "Ti": [[3.27, 6.769, 4.136], [7.152, 10.618, 5.805], [5.602, 1.765, 4.867], [10.39, 10.702, 0.22], [1.119, 2.407, 7.311], [2.877, 3.459, 5.097]]}}, "run_times": ["melt and quench on the learned potential PET-MAD-S 1.6 (with VASP's single points, to correct its pressure), 6 runs (98 atoms): 8,978 to 9,995 s each on 4 vCPUs (AMD EPYC).", "r²SCAN+rVV10 relaxation in VASP, 6 runs (98 atoms): 744 to 1,691 s each on 16 vCPUs (AMD EPYC).", "r²SCAN response to a field in VASP, 4 runs (98 atoms): 2,361 to 3,406 s each on 16 vCPUs (AMD EPYC).", "r²SCAN+rVV10 force constants in VASP, 4 runs (98 atoms): 633 to 2,022 s each on 16 vCPUs (AMD EPYC, Intel Xeon).", "r²SCAN+rVV10 elastic constants in VASP, 6 runs (98 atoms): 892 to 2,803 s each on 16 vCPUs (AMD EPYC, Intel Xeon).", "HSE06 levels in VASP, 4 runs (98 atoms): 284 to 369 s each on 16 vCPUs (AMD EPYC).", "r²SCAN optical spectrum in VASP, 4 runs (98 atoms): 971 to 1,442 s each on 16 vCPUs (AMD EPYC).", "r²SCAN response to a field in VASP (again, by damped steps, as the Born charges had missed their sum rule), 2 runs (98 atoms): 1,298 to 2,400 s each on 16 vCPUs (AMD EPYC, Intel Xeon)."]}